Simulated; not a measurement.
{"formula": "TiAgZn6", "space_group": "Amm2", "property": "orbital make-up of the electronic states", "method": {"name": "r²SCAN, with Löwdin's projections of the states", "program": "our DFT code", "known_error": "In our tests on 61 crystals, our DFT code and VASP agreed within 0.05 eV on a centre and 1 point on a share nine times in ten, but another choice of orbitals often changes a share by 10 to 60% of itself, and typically moves a centre by 0.1 eV, or by 0.3 for an early metal's d and 0.7 for a metal's p."}, "notes": ["Our DFT code projects the states on free atoms' orbitals, made orthogonal by Löwdin's method, and our own script averages over energy, so counts and shares are approximate.", "A shell's centre is the mean energy of the middle 80% of its filled states, over all its element's atoms, and its marks are the means around their 10% and 90% points. Its count includes its share of the bonds, so a formally empty shell has one too.", "In our tests against measurement (in arXiv:1505.05245 and arXiv:2007.11150), r²SCAN put the d states of Zn and Cd 1.6 to 3.2 eV too high.", "Energies are from the Fermi level, and states are counted down to −12 eV, or −17 for Ti 3d and Zn 3d. A shell may have gaps between its marks, so its centre is a mean and needn't be a level. Weight in a distant band can pull a mark far out, and the centre too.", "Densities of states are of both spins, and are converged to about 5%, except beside narrow peaks and in dips. Those at the Fermi level are averaged over about 0.1 eV, so beside a steep edge they take in its tail.", "The remaining notes are on the crystal's structure and ground state.", "r²SCAN can give a metal moments that are too large, or that the real one lacks, and can choose the wrong order."], "caution": "Some of these results are doubtful; see the notes after them.", "structure": {"cell": {"a": 4.209, "b": 6.173, "c": 9.15}, "sites": [["Ti", "2a", 0, 0, 0], ["Ag", "2b", 0.5, 0, 0.2594], ["Zn", "2a", 0, 0, 0.4545], ["Zn", "2b", 0.5, 0, 0.8123], ["Zn", "4d", 0, 0.2115, 0.7246], ["Zn", "4e", 0.5, 0.2182, 0.533]], "relaxed_in": "r²SCAN", "starting_structure": "a calculated one from the Alexandria database"}, "values": {"filled_shells": {"Ti 3d": {"electrons_per_atom": 3.4, "centre_eV": -1.39, "lower_mark_eV": -5.0, "upper_mark_eV": -0.2}, "Ag 4d": {"electrons_per_atom": 9.9, "centre_eV": -5.41, "lower_mark_eV": -6.7, "upper_mark_eV": -4.3}, "Zn 3d": {"electrons_per_atom": 10.0, "centre_eV": -7.73, "lower_mark_eV": -8.3, "upper_mark_eV": -7.1}}, "states_at_the_fermi_level_per_eV_per_atom": 0.36, "mean_states_per_eV_per_atom_in_ranges_from_the_fermi_level": {"−1.5 to 0 eV": 0.41, "−0.3 to 0 eV": 0.33, "0 to 0.3 eV": 0.37, "0 to 1.5 eV": 0.41}, "shares_at_the_fermi_level_percent": {"Ti 3d": 54, "Zn 3d": 2, "Ag 4d": 2, "the rest": 43}, "states_at_the_fermi_level_per_eV_per_atom_of_its_element": {"Ti 3d": 1.54, "Ag 4d": 0.049, "Zn 3d": 0.009}}, "ground_state": {"method": "r²SCAN", "program": "our DFT code", "energy_above_hull_meV_per_atom": 45, "magnetic_order": "antiferromagnetic", "kind_of_order_is_decided_in_this_method": false}, "notes_on_the_results": {"notes": ["Within 1.5 eV of the Fermi level the density of states, per eV and atom and averaged over about 0.1 eV, is highest (0.69) at +1.45 eV. Within 1.5 eV of the Fermi level it is lowest (0.33) at −0.20 eV.", "The rest of the states lies in shells that aren't named, such as most elements' outer s, or in no orbital, as between the atoms. At the Fermi level it is so large that the named shells are a poor description. Most metals' empty p shells aren't projected on, so their neighbours' counts and shares take in part of that weight.", "The remaining notes are on the crystal's structure and ground state.", "The magnetic order is undecided, since the lowest states are too close to rank with confidence."]}, "run_times": {"this_property": ["Our DFT code, r²SCAN single point with density of states, 2 runs (16 atoms, 1,232-point k-mesh for the density of states, spin-polarised): 2.1 min (216 k-points) and 3.4 min (702 k-points) on 16 vCPUs (AMD EPYC)."]}}